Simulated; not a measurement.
{"formula": "Ba2LaIn3", "space_group": "Cmmm", "property": "relaxed structure and formation energy", "method": {"name": "r²SCAN", "program": "dft", "known_error": "On alloys and other crystals with few anions or none in our tests, it missed measured formation enthalpies by 0.05 eV per atom and volumes by 1.5% on average. Its competing phases and elements may have used any of our builds. Put on one zero, their energies agreed within 0.13 meV per atom in nine of ten, but about one magnetic run in fifty ended in another state."}, "notes": ["A learned potential took the relaxation's first steps, and DFT finished it. No distortion of lower symmetry was looked for, except any that an order of spins or orbitals brings, so the crystal may be unstable against one.", "The hull is built from a list of measured and predicted phases of these elements, in the same method. Most of those were relaxed by a learned potential and then loosely by DFT, which in a few left the potential's cell as it was.", "The states at the Fermi level are averaged over about 0.1 eV.", "A label such as Ba1 counts that element's sites, in the structure's order.", "The formation energy is relative to bcc Ba, double hcp La and tetragonal In.", "Our list of phases has no other structure of this formula, so none was compared."], "values": {"formation_energy_eV_per_atom": -0.553, "energy_above_hull_meV_per_atom": 54, "cohesive_energy_eV_per_atom": 3.09, "band_gap_eV": 0.0, "states_at_fermi_level_per_eV_per_atom": 0.44, "unenhanced_sommerfeld_coefficient_mJ_per_K2_per_mol_of_atoms": 1.05, "density_g_per_cm3": 5.82, "volume_Å3_per_atom": 36.01, "magnetic_order": "none", "dimensions_of_bonding": 3, "is_polar": false, "nearest_neighbours_Å": {"In–In": 3.36, "La–In": 3.41, "Ba–In": 3.56}, "neighbours": {"Ba1": "8 In (4 at 3.61 and 4 at 4.01 Å) and 6 Ba (2 at 4.08 and 4 at 4.20 Å)", "Ba2": "8 In (4 at 3.56 and 4 at 3.63 Å), 4 La at 4.04 Å and 2 Ba at 4.08 Å", "Ba3": "8 In (2 at 3.65, 2 at 3.66 and 4 at 3.81 Å), 2 La at 4.09 Å and 4 Ba at 4.20 Å", "La": "8 In (2 at 3.41, 4 at 3.42 and 2 at 3.43 Å) and 4 Ba (2 at 4.04 and 2 at 4.09 Å)", "In1": "2 La at 3.41 Å and 6 Ba (2 at 3.56, 2 at 3.61 and 2 at 3.65 Å)", "In2": "1 In at 3.36 Å, 3 La (2 at 3.42 and 1 at 3.43 Å) and 5 Ba at 3.63 to 4.01 Å [2 more In at 3.90 Å]"}, "lowest_mixture_of_other_formulas": [{"formula": "BaIn", "space_group": "Cmcm", "share_of_atoms": 0.667, "formation_energy_eV_per_atom": -0.579, "structure_is_from": "the Materials Project"}, {"formula": "LaIn", "space_group": "I4/mmm", "share_of_atoms": 0.333, "formation_energy_eV_per_atom": -0.66, "structure_is_from": "our own calculations"}], "energy_above_that_mixture_meV_per_atom": 54}, "structure": {"cell": {"a": 5.899, "b": 17.948, "c": 8.165}, "sites": [["Ba", "2a", 0, 0, 0], ["Ba", "2d", 0, 0, 0.5], ["Ba", "4i", 0, 0.3332, 0], ["La", "4j", 0, 0.3459, 0.5], ["In", "4l", 0, 0.5, 0.2557], ["In", "8n", 0, 0.1791, 0.2939]], "relaxed_in": "r²SCAN", "before_relaxation": {"source": "a calculated one from the Alexandria database", "space_group": "Cmmm", "cell": {"a": 5.89, "b": 17.92, "c": 8.241}, "sites": [["Ba", "2a", 0, 0, 0], ["Ba", "2d", 0, 0, 0.5], ["Ba", "4i", 0, 0.3347, 0], ["La", "4j", 0, 0.3421, 0.5], ["In", "4l", 0, 0.5, 0.2636], ["In", "8n", 0, 0.1778, 0.2874]]}}, "notes_on_the_results": {"notes": ["No moments survive from a start with parallel spins."]}, "run_times": {"relaxation_and_ground_state": ["The learned potential PET-MAD, first guess at the structure, which DFT may not use (12 atoms): 15 s on 4 vCPUs (AMD EPYC).", "r²SCAN single point, 3 runs (12 atoms): from 16 s (72 k-points, light settings) to 36 s (24 k-points, spin-polarised) on 4 vCPUs (AMD EPYC), summing to 83 s.", "r²SCAN relaxation, 2 runs (12 atoms): 15 s (192 k-points, 3 steps) and 17 s (120 k-points, 7 steps) on 16 vCPUs (AMD EPYC).", "r²SCAN single point with band energies (12 atoms, 120 k-points, bands at 115 k-points): 29 s on 16 vCPUs (AMD EPYC).", "Together these used 23 vCPU-minutes."]}}